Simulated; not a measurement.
{"formula": "Li2PdI6", "space_group": "P-31m", "property": "refractive index and optical absorption", "method": {"name": "r²SCAN+rVV10 by independent particles, moved to HSE06's gap, without excitons, local fields, phonons or spin–orbit coupling", "program": "dft", "known_error": "In our test on PbTe, whose gap spin–orbit coupling nearly closes, this method falsely made it a solar cell of 28% efficiency."}, "notes": ["Local fields would lower the index and the absorption most for light polarised perpendicular to its layers. In our tests on four layered semiconductors, that index less the one within the layers was 0.2 to 0.6 too high, so a large birefringence may be half the real one, and a small one many times too small or of the wrong sign. If p, d or f levels of I form a band edge, spin–orbit coupling mixes them, which can brighten a weak or forbidden transition, though not one that parity forbids.", "The onsets share the error of HSE06's gap. In our tests on nine compounds of Pd, Pt or Ir without moments, none an oxide, fluoride or chloride, HSE06 missed the measured gap by 0.3 eV on average, either way.", "The remaining notes are on the crystal's structure and ground state.", "With spin–orbit coupling a gap in r²SCAN+rVV10 is usually too narrow, so it needn't be nearer the real one than the gap without."], "caution": "Some of these results are doubtful; see the notes after them.", "values": {"refractive_index_at_long_wavelengths": 2.89, "electronic_permittivity": 8.37, "refractive_index_at_589_nm": 2.65, "refractive_index_at_589_nm_by_polarisation": {"across c": 2.79, "along c": 2.34}, "birefringence_at_long_wavelengths": 0.265, "birefringence_at_589_nm": 0.453, "abbe_number": null, "onset_of_direct_absorption_at_1_per_μm_eV": 1.34, "onset_above_band_gap_eV": 0.15, "onset_of_direct_absorption_at_10_per_μm_eV": 1.39, "direct_absorption_at_589_nm_per_μm": 43, "efficiency_of_an_ideal_solar_cell_0.5_μm_thick_by_direct_absorption_percent": 28.9}, "structure": {"cell": {"a": 7.014, "c": 6.828}, "sites": [["Li", "2c", "1/3", "2/3", 0], ["Pd", "1a", 0, 0, 0], ["I", "6k", 0.3119, 0, 0.2336]], "relaxed_in": "r²SCAN+rVV10", "starting_structure": "a calculated one from the Alexandria database"}, "ground_state": {"method": "r²SCAN+rVV10", "program": "dft", "energy_above_hull_meV_per_atom": 19, "magnetic_order": "none"}, "notes_on_the_results": {"notes": ["Spin–orbit coupling takes much of HSE06's least direct gap, so this spectrum, which lacks it, may be far from the real one.", "Every transition is moved up by 0.46 eV, which makes the least direct gap 1.34 eV, as in HSE06. The band gap in HSE06 is 1.20 eV, and without phonons nothing is absorbed between the two.", "The transition across r²SCAN+rVV10's least direct gap, at M, is forbidden or nearly so: its Kane energy 2|p|²/m is under 0.01 eV. The first transition at that point whose mean Kane energy is 1 eV or more lies 0.58 eV higher. But absorption is strong just above that gap, so the transition across the least direct gap doesn't describe the edge.", "Up to 8 eV, the mean ε₂, smoothed by 0.1 eV, has peaks of 9.7 at 2.0 eV and 5.9 at 4.0 eV.", "Light of 589 nm lies above the direct gap, so the index there is the real part of a complex one, which we haven't tested and which can change fast with the wavelength. The mean index doesn't rise from 656 nm to 486, where it is 2.98 and 2.08, so it has no Abbe number.", "Sunlight (AM1.5G) offers 40.2 mA/cm² above the band gap of 1.20 eV, of which a film 500 nm thick on a mirror, with no reflection at its front, absorbs 34.9 by direct transitions. With only the radiative loss of a perfect absorber with that gap, a film's efficiency would be 28.9%.", "Spin–orbit coupling, which is left out, narrows the least direct gap by 0.54 eV, and may move the onsets by as much. A solar cell's efficiency could be far from this one.", "The remaining notes are on the crystal's structure and ground state.", "In our tests on compounds of Rh, Ir, Pd, Pt or Au with oxygen or a halogen, so narrow a gap in r²SCAN+rVV10 was typically 45 to 65% narrower than HSE06's, which may itself be too wide."]}, "run_times": {"this_property": ["HSE06 single point with band energies (9 atoms, 4×4×4 k-mesh, bands at 2 k-points): 39 s on 16 vCPUs (Intel Xeon).", "HSE06 single point (9 atoms, 4×4×4 k-mesh): 25 s on 16 vCPUs (Intel Xeon).", "r²SCAN+rVV10 single point with independent-particle optics (9 atoms, 5×5×5 k-mesh, 119 bands, k·p interpolation between the k-points): 87 s on 4 vCPUs (Intel Xeon).", "r²SCAN+rVV10 single point with independent-particle optics (9 atoms, 5×5×5 k-mesh, 1 k-point for the optics, 21 empty bands): 34 s on 4 vCPUs (Intel Xeon).", "Together these used 25 vCPU-minutes."]}}